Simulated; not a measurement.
{"formula": "SrCuO2", "space_group": "P4/mmm", "property": "pair of antisites", "of": {"defect": "Cu and Sr on each other's sites", "ends_as": "another defect, in which an exchanged atom lies far from the site that it was given", "charge": 0}, "method": {"name": "r²SCAN supercell, relaxed in a fixed cell", "program": "dft", "known_error": "It wasn't checked against measurement; in seven tests a larger cell changed it by up to 0.34 eV, and may change it by more where the two atoms aren't neighbours or leave their sites."}, "notes": ["Two nearby atoms of unlike elements, from among Cu and Sr, were exchanged in an antiferromagnetic supercell of 80 atoms that repeats every 11.1 Å, and all atoms were relaxed in the fixed cell.", "The remaining notes are on the crystal's structure and ground state.", "Without a U, r²SCAN can turn an insulating oxide or halide with moments into a metal.", "r²SCAN can give a metal moments that are too large, or that the real one lacks, and can choose the wrong order."], "structure": {"cell": {"a": 3.909, "c": 3.445}, "sites": [["Sr", "1a", 0, 0, 0], ["Cu", "1d", 0.5, 0.5, 0.5], ["O", "2e", 0, 0.5, 0.5]], "relaxed_in": "r²SCAN", "starting_structure": "a calculated one from the Open Quantum Materials Database"}, "values": {"energy_to_exchange_two_nearby_atoms_eV": 3.15}, "ground_state": {"method": "r²SCAN", "program": "dft", "energy_above_hull_meV_per_atom": 9, "magnetic_order": "antiferromagnetic"}, "notes_on_the_results": {"notes": ["The cheapest pair is Cu–Sr (3.26 Å), whose exchange takes 3.15 eV.", "The exchanged Cu ends 1.0 Å from the site that it was given, so the energy is that of what the swap turns into, and not of a plain pair of antisites. The distances that shorten by 0.4 Å or more, to under 3.6 Å, are 1 Cu–Sr from 3.45 to 2.77 Å, 2 Cu–Cu from 3.26 to 2.50 Å, 4 Cu–O from 2.61 to 2.01 Å, 2 Cu–Sr from 3.91 to 3.32 Å, 2 O–Sr from 3.96 to 3.00 Å, 2 O–Sr from 3.96 to 3.45 Å and 2 more, which may include new bonds. Besides, 1 Cu and 1 Sr move by 1.0 Å.", "The exchanged atoms' moments: Cu +0.6 μB, against +0.4 on its own site. Each is counted in a sphere whose size follows the atom's shortest bond, so part of a change can come from that. It has a net moment of 0.15 μB.", "A learned potential (PET-OMat) gave DFT its first guesses, and found no other low minimum by pushing the atoms around this pair, leaving aside any in which it goes back. Also relaxed: another Cu–Sr (3.26 Å) from its first guess, at the same energy; another Cu–Sr (3.26 Å) from a pushed guess, 0.32 eV higher. Part of that comparison is only on the relaxation's coarser k-points.", "The remaining notes are on the crystal's structure and ground state.", "The crystal lies 9 meV per atom above another structure of this formula, one from the Materials Project in space group Cmcm."]}, "run_times": {"this_property": ["The learned potential PET-OMat, relaxations of a supercell with an antisite pair (80 atoms, 2 defect positions): 60 s on 16 vCPUs (Intel Xeon).", "r²SCAN relaxation in a fixed cell, 5 runs (80 atoms, 16 k-points, spin-polarised): from 3.0 min to 3.4 min (both of those: 5 steps) on 16 vCPUs (AMD EPYC), summing to 16 min.", "r²SCAN single point, 4 runs (spin-polarised): from 2.2 min (80 atoms, 16 k-points) to 3.8 min (16 atoms, 960 k-points) on 16 vCPUs (AMD EPYC), summing to 11 min.", "r²SCAN single point (16 atoms, 80 k-points, spin-polarised): 27 s on 4 vCPUs (AMD EPYC).", "r²SCAN single point, 2 runs (80 atoms, 192 k-points, spin-polarised): 15 to 29 min each on 32 vCPUs.", "Together these used 31 vCPU-hours.", "Its runs, timed or not, include those on the perfect crystal."]}}